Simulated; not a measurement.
{"formula": "Na3Gd(PO4)2", "space_group": "P-1", "property": "Mössbauer parameters", "of": {"nucleus": "155Gd"}, "method": {"name": "r²SCAN", "program": "dft", "known_error": "In our tests its isomer shifts missed 17 measured ones by 0.02 mm/s on average, of a range of 0.7."}, "notes": ["The parameters are for atoms at rest. Velocities are for the γ ray of 86.5 keV. The coupling is eQVzz, for the ground level's tabulated quadrupole moment Q of +1270 mb (Stone, IAEA, INDC(NDS)-0833, 2021).", "The isomer shift is against a source in SmPd₃, from the density at the nucleus by a straight line that is fitted to the measured shifts of 17 sites. Thirteen of those sites are in closely related silicides, and none is in an oxide. In our tests on three metals, Vzz was 0.4 to 1.6 times the measured one.", "Spin–orbit coupling is left out, which can move the gradients at and beside Gd. In our tests it moved some heavy elements' by next to nothing, and Bi's in Bi₂Se₃ by over half.", "The gradients are those of the magnetic state, whose order, uneven filling of the orbitals or slight distortion can give a site a gradient or an asymmetry that the structure's symmetry forbids.", "Where the asymmetry is near 1, the signs and Vzz's axis say little.", "The remaining notes are on the crystal's structure and ground state.", "The gap in r²SCAN is typically 20 to 30% too narrow, by our tests.", "r²SCAN can choose the wrong magnetic order, or give one to a crystal that really has none."], "caution": "The crystal's structure or ground state is in some doubt; see the notes after the results.", "values": {"sites": {"Gd": {"isomer_shift_mm_per_s": 0.58, "quadrupole_coupling_mm_per_s": -4.67, "Vzz_1e21_V_per_m2": -10.6, "asymmetry": 0.88, "Vzz_axis": "at 77° to its shortest bond (to O)"}}}, "structure": {"cell": {"a": 5.32, "b": 6.918, "c": 9.237, "alpha": 91.86, "beta": 94.63, "gamma": 91.11}, "sites": [["Na", "2i", 0.2239, 0.243, 0.4074], ["Na", "2i", 0.2408, 0.0059, 0.7199], ["Na", "2i", 0.2538, 0.8498, 0.1016], ["Gd", "2i", 0.2704, 0.5228, 0.7843], ["P", "2i", 0.2372, 0.2899, 0.064], ["P", "2i", 0.2718, 0.7276, 0.4163], ["O", "2i", 0.005, 0.2321, 0.143], ["O", "2i", 0.0976, 0.558, 0.3574], ["O", "2i", 0.1668, 0.9196, 0.3659], ["O", "2i", 0.1942, 0.2287, 0.9017], ["O", "2i", 0.288, 0.5105, 0.0719], ["O", "2i", 0.3039, 0.7248, 0.5848], ["O", "2i", 0.461, 0.2958, 0.6396], ["O", "2i", 0.4723, 0.191, 0.1332]], "relaxed_in": "r²SCAN", "starting_structure": "a guess, made by putting other elements into another crystal's structure, and relaxing or resizing it with learned potentials"}, "ground_state": {"method": "r²SCAN", "program": "dft", "energy_above_hull_meV_per_atom": 0, "magnetic_order": "ferromagnetic", "kind_of_order_is_decided_in_this_method": false}, "notes_on_the_results": {"notes": ["No hyperfine field is given, since in our tests at Eu and Gd its contact part was 3 to 8 times the whole measured field.", "The remaining notes are on the crystal's structure and ground state.", "The crystal's relaxation began in space group P1 with 28 atoms in the primitive cell, and ended within 0.03 Å of the higher symmetry of space group P-1.", "The magnetic order is undecided, since the lowest states are too close to rank with confidence."]}, "run_times": {"this_property": ["r²SCAN single point with electric field gradients (28 atoms, 112 k-points, spin-polarised): 70 s on 16 vCPUs (AMD EPYC)."]}}